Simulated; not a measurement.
{"subject": "Segregation of Cu in place of Ti to the Σ3 (112)[1-10] symmetric tilt boundary of TiN (rock salt)", "series": ["Guests in place of Ti at the Σ3 (112)[1-10] symmetric tilt boundary of TiN (rock salt), in which the guest changes", "Cu in place of Ti at the grain boundaries of TiN (rock salt), in which the boundary changes"], "method": "Plane-wave PAW r²SCAN, at a cutoff of 510 eV, with no spin–orbit coupling, zero-point energy or entropy. The periodic cell has 240 sites and one guest for every 0.88 nm² of the boundary, 9.5 Å from its images. Its size is fixed, and its second boundary, whose atoms are held, is 13.4 Å away. The learned potential PET-MAD proposed forms at the boundary from 34 starts. r²SCAN relaxed 4 of those forms, mostly the likeliest to be lowest. The perfect crystal, in a cell of 128 sites, was searched likewise. Throughout, the perfect crystal included, the guest replaces one Ti atom. It may prefer another sort of site, which isn't compared here. A guest beside a vacancy wasn't tried, and a large one may lie lower there. Relaxations ran to 0.015 eV/Å, looser than the program's default, on 4 k-points with a Gaussian smearing of 0.25 eV. Each energy is a single point on 24 k-points, at a smearing of 0.15 eV, with a search for lower electronic states, extrapolated to no smearing. In those the program solves a few k-points and interpolates to the rest, which isn't its default, and the search's trials take a coarser mesh. The other cells' meshes are about as dense. The other methods are such single points on r²SCAN's lowest structures, scaled to their own volume of TiN: PBEsol (480 eV, lengths × 0.9931) and RPBE (480 eV, lengths × 1.01). Neighbours are an element's atoms up to 1.25 times as far as its nearest. A segregation energy is a form's energy less that of the guest's lowest form in the perfect crystal, so a negative one means that the boundary binds it. Whether the guest would dissolve or precipitate isn't tested.", "known_errors": "In our tests on 6 cases in conducting compounds, twice the area moved the lowest segregation energy by 0.03 eV on average (3% of the mean size, and at most 0.05 eV), and the change in the work of separation by 0.02 eV on average (2% of the mean size, and at most 0.03 eV). Harder searches on other potentials found a form over 0.05 eV lower, in the bulk or at the boundary, in 1 of 20 random cases, and on the faces in 1 of 20. The wider cells were of NiAl, RuAl and TiN, the searches were in those, ZrN and TaN, and neither had a silicide or an antisite.", "lab_check": "Too few measurements could be compared to pass or fail our segregation energies in conducting compounds. Against the only one, a loosely measured free energy in NiAl, r²SCAN bound the guest too strongly, by 438% of the measured size.", "clean_boundary": {"method": "r²SCAN", "crystal": "rock salt", "sigma": 3, "disorientation_deg": 60.0, "energy_J_m2": 2.389, "excess_volume_A": 0.42, "work_of_separation_J_m2": 3.28, "roomiest_hole_radius_A": 1.92, "roomiest_hole_radius_in_the_bulk_A": 1.83, "repeat_in_coincidence_cells": 1, "found_by": "A search of 555 trials on interatomic potentials, ranked by the learned PET-MAD, varied the grains' slide, the boundary's number of atoms and its repeat, at the crystal's composition. r²SCAN relaxed the lowest candidates, and this is the lowest of those that ended soundly, or the simplest that ties with it."}, "in_the_perfect_crystal": [{"form": "in place of Ti", "r²SCAN": {"site_without_the_guest": {"neighbours": "6 N at a mean 2.12 Å", "Voronoi_volume_A3": 9.5}, "guest_to_neighbours_A": {"N": [2.17, 2.18, 2.18, 2.18, 2.19, 2.19], "Ti": [2.95, 2.95, 2.96, 2.96, 2.96, 2.96, 2.97, 2.97, 2.97, 2.97, 2.97, 2.97]}, "guest_Voronoi_volume_A3": 10.3, "largest_move_of_the_host_A": 0.07, "guest_Bader_charge_e": 0.77}}], "at_the_boundary": [{"form": "in place of Ti, 1.2 Å from the plane", "such_places_per_nm2": 9.12, "r²SCAN": {"site_without_the_guest": {"neighbours": "5 N at a mean 2.10 Å and 8 Ti at a mean 2.87 Å", "Voronoi_volume_A3": 10.4}, "guest_to_neighbours_A": {"N": [2.02, 2.02, 2.08, 2.46, 2.46], "Ti": [2.48, 2.66, 2.78, 2.78, 2.94, 2.94, 3.01, 3.01]}, "guest_Voronoi_volume_A3": 11.1, "largest_move_of_the_host_A": 0.19, "guest_Bader_charge_e": 0.45, "segregation_energy_eV": -0.89}}, {"form": "in place of Ti, 1.0 Å from the plane", "such_places_per_nm2": 9.12, "r²SCAN": {"site_without_the_guest": {"neighbours": "6 N at a mean 2.15 Å", "Voronoi_volume_A3": 10.0}, "guest_off_that_site_A": 0.82, "guest_to_neighbours_A": {"N": [1.92, 2.05, 2.05], "Ti": [2.54, 2.79, 2.79, 2.91, 3.07, 3.07]}, "guest_Voronoi_volume_A3": 11.6, "largest_move_of_the_host_A": 0.2, "guest_Bader_charge_e": 0.65, "segregation_energy_eV": -0.73}}, {"form": "in place of Ti, on the plane (the roomiest site)", "such_places_per_nm2": 4.56, "r²SCAN": {"site_without_the_guest": {"neighbours": "6 N at a mean 2.23 Å and 12 Ti at a mean 3.13 Å", "Voronoi_volume_A3": 11.7}, "guest_off_that_site_A": 0.56, "guest_to_neighbours_A": {"N": [2.16, 2.16, 2.58, 2.58, 2.58, 2.58], "Ti": [2.82, 2.82, 2.82, 2.82, 3.01, 3.01, 3.18, 3.18, 3.18, 3.18, 3.25, 3.26]}, "guest_Voronoi_volume_A3": 12.9, "largest_move_of_the_host_A": 0.11, "guest_Bader_charge_e": 0.37, "segregation_energy_eV": 0.01}}, {"form": "in place of Ti, 2.8 Å from the plane (the tightest site)", "such_places_per_nm2": 9.12, "r²SCAN": {"site_without_the_guest": {"neighbours": "6 N at a mean 2.09 Å", "Voronoi_volume_A3": 9.2}, "guest_to_neighbours_A": {"N": [1.97, 2.06, 2.06, 2.31, 2.36, 2.36], "Ti": [2.63, 2.93, 2.94, 2.96, 2.96, 3.0, 3.0, 3.01, 3.01, 3.15, 3.15, 3.2]}, "guest_Voronoi_volume_A3": 10.1, "largest_move_of_the_host_A": 0.16, "guest_Bader_charge_e": 0.78, "segregation_energy_eV": 0.44}}], "lowest_form": {"segregation_energy_eV": {"r²SCAN": -0.89, "PBEsol": -0.99, "RPBE": -0.85}, "agreement": "The methods agree on the sign. In r²SCAN, PBEsol and RPBE the boundary binds the guest. They span 0.14 eV, or 14% of the largest."}, "cohesion": {"method": "The cell is parted at a weak cut, though not the weakest, by 13 Å of vacuum, with a dipole correction, and relaxed. The change in the work of separation is the guest's energy on the faces less that in its lowest form at the boundary (Rice and Wang's measure), so a positive one strengthens it and a negative one embrittles it. This is ideal brittle parting, with no plasticity, and it matters only as far as the guest gathers there. r²SCAN relaxed 3 of the potential's forms on the faces.", "lab_check": "Too few measurements could be compared to pass or fail our changes to cohesion in conducting compounds. r²SCAN had the right sign for 0 of 2 guests that mechanical tests find to strengthen NiAl's boundaries, or for 2 of 2 with the guest left where the cut finds it. No other compound was checked.", "with_the_guest_in_its_lowest_form_on_or_just_under_either_face": {"form": "0.6 Å beyond the outermost plane of a face that ends in N, with one Ti site left empty on the other face", "r²SCAN": {"site_without_the_guest": {"neighbours": "4 N at a mean 2.05 Å"}, "guest_to_neighbours_A": {"N": [1.96, 1.96], "Ti": [2.57, 2.57, 2.62]}, "largest_move_of_the_host_A": 0.71, "guest_Bader_charge_e": 0.2, "change_in_work_function_eV": -0.3, "segregation_energy_eV": -1.43}, "change_in_work_of_separation_eV_per_guest": {"r²SCAN": -0.54, "PBEsol": -0.68, "RPBE": -1.03}, "at_this_coverage": {"r²SCAN": {"J_m2": -0.1, "percent_of_the_clean_work": -3.0}}, "agreement": "The methods agree on the sign. In r²SCAN, PBEsol and RPBE it lowers the work of this parting, which may not be the easiest. They span 0.49 eV, or 48% of the largest."}, "with_the_guest_left_where_that_cut_finds_it": "the same form"}, "structure": {"about": "The lowest form at the boundary, relaxed in r²SCAN, in Å, from the guest outwards. The boundary is normal to z.", "cell": [[5.985, 7.33, 0.0], [-5.985, 7.33, 0.0], [0.0, 0.0, 26.757]], "atoms": "Cu 0.00 0.00 0.00; N -1.57 -1.12 -0.59; N 1.57 -1.12 -0.59; N 0.00 1.46 -1.48; N 1.58 1.30 1.36; N -1.58 1.30 1.36; Ti 0.00 0.27 2.47; Ti 0.00 -2.24 -1.44; Ti 1.48 0.19 -2.34; Ti -1.48 0.19 -2.34; Ti 1.48 2.52 -0.36; Ti -1.48 2.52 -0.36; Ti -3.00 0.13 0.06; Ti 3.01 0.13 0.06; Ti -1.52 -2.42 1.31; Ti 1.52 -2.42 1.31; N 0.00 -1.03 -3.20; N 0.00 -3.46 0.12; N -2.98 1.43 -1.46; N 2.98 1.43 -1.46; N -1.49 -1.02 3.17; N 1.49 -1.02 3.17; N 0.00 3.85 0.12; Ti -2.99 0.21 2.56; Ti 2.99 0.21 2.56; Ti 3.04 -2.31 -1.48; Ti -3.04 -2.31 -1.48; Ti 0.00 2.69 -3.20; N 0.00 -3.42 2.51; N 0.00 1.46 4.07; Ti -1.51 2.67 3.13; Ti 1.51 2.67 3.13; N -1.50 -3.49 -2.32; N 1.50 -3.49 -2.32; N -2.99 -1.02 -3.22; N 2.99 -1.02 -3.22; N -1.49 1.42 -4.06; N 1.49 1.42 -4.06; N -3.02 -3.48 0.11; N 3.02 -3.48 0.11; Ti 0.00 -2.18 4.06; N 0.00 3.92 2.52; N -4.50 -1.09 -0.58; N 4.50 -1.09 -0.58; N -1.49 3.84 -2.35; N 1.49 3.84 -2.35; N -4.51 1.18 1.30; N 4.51 1.18 1.30; Ti 1.49 -2.24 -4.07; Ti -1.49 -2.24 -4.07; Ti 0.00 0.19 -4.91; Ti 1.50 -4.71 -0.49; Ti -1.50 -4.71 -0.49; Ti -2.98 2.61 -3.16; Ti 2.98 2.61 -3.16; Ti 4.48 0.19 -2.37; Ti -4.48 0.19 -2.37; N -2.98 -3.41 2.51; N 2.98 -3.41 2.51; Ti 1.49 0.23 4.98; Ti -1.49 0.23 4.98; Ti 0.00 5.06 -1.46; Ti -1.49 4.90 1.31; Ti 1.49 4.90 1.31; N -3.00 1.48 4.11; N 3.00 1.48 4.11; Ti 2.99 -2.20 4.10; Ti -2.99 -2.20 4.10; N -4.49 -1.04 3.22; N 4.49 -1.04 3.22; Ti 0.00 -4.71 -3.17; Ti 3.00 0.19 -4.94; Ti -3.00 0.19 -4.94; Ti -1.49 -4.66 3.15; Ti 1.49 -4.66 3.15; N 0.00 -0.99 5.84; N 0.00 -3.47 -4.91; N 0.00 -5.90 -1.48; N -1.50 -1.00 -5.81; N 1.50 -1.00 -5.81; N -1.49 -3.44 4.96; N 1.49 -3.44 4.96; N -4.49 1.43 -4.08; N 4.49 1.43 -4.08; N 0.00 3.87 -4.93; Ti 0.00 2.66 5.80; N -1.50 3.88 4.96; N 1.50 3.88 4.96; Ti -1.49 2.65 -5.80; Ti 1.49 2.65 -5.80; Ti 0.00 5.12 4.10; N -2.99 -0.99 5.86; N 2.99 -0.99 5.86; Ti -1.50 5.10 -4.11; Ti 1.50 5.10 -4.11; N -2.99 -3.47 -4.92; N 2.99 -3.47 -4.92; Ti 4.49 0.23 5.02; Ti -4.49 0.23 5.02; N 0.00 1.43 -6.65; Ti 0.00 -2.23 -6.64; N -1.49 1.45 6.71; N 1.49 1.45 6.71; Ti -2.99 2.66 5.81; Ti 2.99 2.66 5.81; N 0.00 6.30 -3.23; N 0.00 -5.86 4.11; Ti 0.00 -7.17 0.06; Ti 1.49 -2.21 6.72; Ti -1.49 -2.21 6.72; N -4.49 -1.00 -5.82; N 4.49 -1.00 -5.82; N -2.99 1.43 -6.66; N 2.99 1.43 -6.66; Ti 0.00 -4.66 5.81; Ti 0.00 0.22 7.57; Ti 0.00 -7.13 2.56; Ti -1.50 -4.66 -5.79; Ti 1.50 -4.66 -5.79; Ti -2.98 -2.23 -6.65; Ti 2.99 -2.23 -6.65; Ti -1.49 0.24 -7.57; Ti 1.49 0.24 -7.57; Ti 2.99 0.22 7.57; Ti -2.99 0.22 7.57; N -4.49 1.46 6.72; N 4.49 1.46 6.71; N 0.00 -3.44 7.55; Ti 0.00 5.09 -6.62; N -1.49 -3.45 -7.51; N 1.50 -3.45 -7.51; N 0.00 -0.99 -8.41; N 0.00 3.89 7.55; Ti -1.50 5.12 6.72; Ti 1.50 5.12 6.72; N -1.50 3.88 -7.51; N 1.50 3.88 -7.51; N 0.00 6.34 5.86; N -1.49 -0.98 8.45; N 1.50 -0.98 8.45; Ti 0.00 -7.13 -4.94; Ti 0.00 2.66 -8.37; Ti -4.48 0.23 -7.57; Ti 4.49 0.23 -7.57; N -2.99 -3.44 7.55; N 2.99 -3.44 7.55; N 0.00 -5.90 -6.65; Ti -1.49 2.69 8.43; Ti 1.50 2.69 8.43; N -2.99 -0.99 -8.41; N 2.99 -0.99 -8.41; Ti -2.99 2.66 -8.36; Ti 3.00 2.66 -8.36; N 0.00 1.45 9.29; N -1.49 1.42 -9.26; N 1.50 1.42 -9.26; Ti 0.00 -2.21 9.28; Ti 0.00 -4.67 -8.36; N -4.49 -0.98 8.45; N 4.49 -0.98 8.45; Ti 1.50 -2.22 -9.27; Ti -1.49 -2.22 -9.28; Ti -1.49 -4.64 8.43; Ti 1.50 -4.64 8.43; N -2.99 1.45 9.29; N 2.99 1.45 9.29; Ti -2.99 -2.21 9.28; Ti 2.99 -2.21 9.28; Ti 0.00 0.24 -10.24; Ti -1.49 0.24 10.20; Ti 1.50 0.24 10.20; N -4.49 1.42 -9.26; Ti 0.00 -7.11 7.58; N 4.49 1.42 -9.26; N 0.00 6.34 -8.41; Ti 0.00 5.11 9.28; Ti -2.99 0.24 -10.24; Ti 2.99 0.24 -10.24; Ti -1.49 5.11 -9.28; Ti 1.50 5.11 -9.28; N 0.00 -3.39 -10.16; N -1.49 -3.43 10.14; N 1.50 -3.43 10.14; N 0.00 3.94 -10.16; N -1.49 3.90 10.14; N 1.50 3.90 10.14; N 0.00 -5.88 9.29; N -1.50 -1.01 -10.86; N 1.50 -1.01 -10.86; N 0.00 -0.98 11.04; N -2.99 -3.39 -10.16; N 2.99 -3.39 -10.16; Ti -4.49 0.25 10.20; Ti 4.49 0.25 10.20; Ti -1.50 2.70 -10.81; Ti 1.50 2.70 -10.81; Ti 0.00 2.67 11.00; N -2.99 -0.98 11.04; N 2.99 -0.98 11.05; Ti -2.99 2.67 11.00; Ti 2.99 2.67 11.00; N -4.49 -1.01 -10.86; N 4.49 -1.01 -10.86; Ti -1.50 -4.63 -10.81; Ti 1.50 -4.63 -10.81; Ti 0.00 -4.66 11.00; N -1.49 1.43 11.90; N 1.50 1.43 11.90; N 0.00 1.69 -12.06; Ti -1.49 -2.21 11.91; Ti 1.50 -2.21 11.91; Ti 0.00 -2.02 -12.06; Ti 0.00 -7.09 -10.24; N -2.99 1.69 -12.06; N 2.99 1.69 -12.06; Ti -2.99 -2.02 -12.06; Ti 2.99 -2.02 -12.06; N 0.00 6.35 11.04; N -4.49 1.43 11.90; N 4.49 1.43 11.90; Ti 0.00 0.24 12.88; Ti -1.49 5.12 11.91; Ti 1.50 5.12 11.91; Ti 0.00 5.31 -12.06; Ti -2.99 0.24 12.88; Ti 2.99 0.24 12.88; N 0.00 -3.39 12.79; N 0.00 -5.64 -12.06; N -1.50 -1.01 -13.26; N 1.50 -1.01 -13.26; N 0.00 3.94 12.79; N -2.99 -3.39 12.79; N 2.99 -3.39 12.79; Ti -1.50 2.70 -13.31; Ti 1.50 2.70 -13.31; N -4.49 -1.01 -13.26; N 4.49 -1.01 -13.26; Ti -1.50 -4.63 -13.31; Ti 1.50 -4.63 -13.31; Ti 0.00 -7.09 12.88"}, "run_times": ["relaxations with the learned potential PET-MAD, which propose the guest's sites, 3 runs (128 to 240 atoms): 106 to 314 s each on 16 vCPUs (AMD EPYC, Intel Xeon).", "r²SCAN relaxation, 2 runs (128 atoms): 115 to 509 s each on 8 vCPUs (AMD EPYC, Intel Xeon).", "r²SCAN single point, with a search for lower electronic states, in the DFT code (128 atoms): 31 s on one H200.", "r²SCAN single point, with a search for lower electronic states, in the DFT code, 2 runs (128 to 240 atoms): 282 to 1,906 s each on 16 vCPUs (AMD EPYC, Intel Xeon 6975P-C).", "PBEsol stresses of the perfect crystal, for its lattice, in the DFT code (2 atoms): 5 s on 16 vCPUs (AMD EPYC).", "PBEsol single point, with a search for lower electronic states, in the DFT code (128 atoms): 329 s on 16 vCPUs (Intel Xeon).", "PBEsol single point, with a search for lower electronic states, in the DFT code (128 atoms): 26 s on one H200.", "RPBE stresses of the perfect crystal, for its lattice, in the DFT code (2 atoms): 5 s on 16 vCPUs (AMD EPYC).", "RPBE single point, with a search for lower electronic states, in the DFT code (128 atoms): 450 s on 16 vCPUs (Intel Xeon).", "RPBE single point, with a search for lower electronic states, in the DFT code (128 atoms): 25 s on one H200.", "r²SCAN relaxation, 6 runs (240 atoms): 278 to 1,128 s each on 16 vCPUs (AMD EPYC, Intel Xeon, Intel Xeon Platinum 8375C).", "r²SCAN single point, with a search for lower electronic states, in the DFT code, in which at least one calculation stopped for want of memory, 4 runs: 97 to 689 s each on 16 vCPUs (AMD EPYC, Intel Xeon 6975P-C, Intel Xeon Platinum 8375C).", "r²SCAN single point, with a search for lower electronic states, in the DFT code, 7 runs (240 atoms): 56 to 127 s each on one H100.", "PBEsol single point, with a search for lower electronic states, in the DFT code, 4 runs (240 atoms): 38 to 61 s each on one H100.", "RPBE single point, with a search for lower electronic states, in the DFT code, 4 runs (240 atoms): 36 to 62 s each on one H100.", "r²SCAN relaxation, 8 runs (240 atoms): 21 to 30 s each on one H100."]}